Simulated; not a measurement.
{"property": "core-level binding energies and their shifts (XPS)", "surface": "bare CoSi₂(111), ending in a Si–Co–Si trilayer", "species": "Mo(CO)6 (hexacarbonylmolybdenum), after a reaction on the surface. It is split into C5MoO5 (bonded to the surface's Co and Si) and CO (bonded to the surface's Co). Within the adsorbate 1 Mo–C bond opened.", "structure_from": "r²SCAN+rVV10 in our DFT code relaxed it, after a search with a learned potential. That search was for the whole adsorbate and met this product on the way, so other products may lie lower, and the barrier to it wasn't calculated. In that functional it lies at -2.29 eV from the clean slab and the free adsorbate.", "series": ["Core levels of the products of the adsorption of the metal carbonyls on bare CoSi₂(111), ending in a Si–Co–Si trilayer, changing the metal", "Core levels of the products of the adsorption of compounds of Mo on bare CoSi₂(111), ending in a Si–Co–Si trilayer, changing the ligands", "Core levels of the products of the adsorption of Mo(CO)6 on bare silicides and aluminides, changing the compound"], "slab": "The slab was cut from the bulk crystal, with 3 Si–Co–Si trilayers. The lowest is held at the bulk's places. Here its cell has 54 Si, 27 Co, Mo, 6 C and 6 O in all, on 1.10 nm², which makes 0.91 of the added species per nm².", "definition": "A binding energy is the energy that takes one electron out of that atom's core shell, with the other electrons relaxed and the nuclei held, as in the main line of an X-ray photoelectron spectrum (XPS). It counts from the Fermi level. For a shift from a gas, the clean face's work function is added. A shift is this line less the other, so that a positive one is a higher binding energy. Its initial-state part is the change in the depth of the shell's Kohn–Sham level without a hole, and its final-state part is the rest, which is negative where the hole is better screened. Satellites, multiplets and vibrations are left out.", "method": "Plane-wave PAW DFT in VASP 6.6.1, in r²SCAN, RPBE and PBEsol, all on that one structure, with a cutoff of 450 eV, real-space projectors, Gaussian smearing of 0.15 eV, a shifted 3×3 mesh, and the Coulomb kernel cut off across the vacuum. The PAW files are Si_GW, Co, Mo_sv, C and O. Each energy is the difference of two self-consistent total energies, with and without the hole (ΔSCF). The hole is spherical and has no spin, and the rest of the core is frozen. The runs have no spin. The electron goes to the Fermi level. Our own classical correction, for a charge and its mirror image with the calculated dipole, takes out the repulsion of the hole's periodic images. Charges are Bader's, from critic2, and count the hole's own. They're only a rough guide to a shift, since a hole makes its atom's basin swell, and the border between two atoms of one element moves easily. So a species' gain of Bader electrons overstates what the hole draws from the slab, most of all where its atom is bonded to the surface. A bond here is a distance within about 0.4 Å of the sum of two covalent radii.", "scale": "The calculation gives only differences, so each functional is made to match one measured line of each element, which no shift depends on: Mo 3d5/2 at 227.9 eV from the Fermi level in molybdenum (as given by the X-Ray Data Booklet); C 1s at 290.84 eV in CH4 gas (as given by Wang and Chong, 2025); O 1s at 539.9 eV in H2O gas (as given by Ozaki et al., 2016); Co 2p3/2 at 778.06 eV from the Fermi level in CoTe₂ (as given by Shelke et al., 2025); Si 2p3/2 at 107.1 eV in SiH4 gas (our estimate from the 107.3 eV that Ozaki et al., 2016 give for Si 2p, which we take for the doublet's centre).", "known_errors": "Our lab check was on faces of metals, clean and with atoms or small molecules. r²SCAN missed 19 measured shifts of the substrate's own top atoms by 0.07 eV on average, or 20% of their mean size (RPBE by 0.06 eV and PBEsol by 0.06 eV), and by 0.1 at most, and had the right sign in 15 of the 15 of 0.2 eV or more. It missed 34 binding energies by 0.20 eV on average, or 0.05% (RPBE by 0.26 eV and PBEsol by 0.27 eV), and by 0.7 at most. In a change of those from one species or surface to another it missed by 0.29 eV, or 23% of the changes' mean size. That met our own marks. It had no case like this one, with such a species on this sort of substrate, so these values' errors may be larger. A transition metal's own line in a compound is less sure: r²SCAN missed 6 measured shifts of Ti, Cr, Fe and Co between gases by 0.45 eV on average, or 18% (HSE06 by 0.30 eV). The scale of Mo and Co is set in a metallic crystal, and carries over to other materials less well. On such scales r²SCAN's binding energies of gases were off from measurements by -0.1 to +0.1 eV for Sn, -1.2 to -0.3 eV for Ti, -1.1 to -0.3 eV for Cr, +0.3 to +0.4 eV for Fe and +0.2 to +0.9 eV for Co (at most 0.3%), and no other element was tested. A distance between such a line and another element's has that error too, and shifts between like compounds should be surer. On the molecules by which we chose the PAW files, r²SCAN's shifts differed on average from those of all-electron PySCF, whose whole core relaxes, by 0.17 eV for Mo (3%; 4 molecules; 0.04 eV in the final-state part alone), 0.05 eV for C (1%; 10 molecules; 0.03 eV in the final-state part alone), 0.03 eV for O (2%; 8 molecules; 0.05 eV in the final-state part alone), 0.04 eV for Co (5%; 2 molecules; 0.17 eV in the final-state part alone) and 0.18 eV for Si (7%; 6 molecules; 0.11 eV in the final-state part alone). In tests on Al, Cu or Ru, a line moved by 0.02 eV on average and 0.07 at most with the holes twice as far apart, at the same coverage (6 holes, in PBEsol); by 0.01 eV on average and 0.02 at most with a finer k-mesh (6 holes, in PBEsol); by 0.04 eV on average and 0.14 at most with a cutoff of 600 eV and exact projectors (6 holes, in r²SCAN). At the top of a tall species the holes' distance moved one by 0.11 eV. No thicker slab of a metal was tested. No shift of a surface species from a free molecule was checked against measurements, and such a one also has the error of the face's vacuum level. The lines are for this coverage, and include the field of the species in the other cells. In three PBEsol tests outside metals, a quarter of the coverage moved a line by 0.14 to 0.37 eV, or 14 to 27% of the species' change to the vacuum level. A line also depends on its structure: bonds 0.02 Å shorter moved one molecule's Hf 4f by 0.22 eV.", "substrate": {"about": "Its own lines are of a hole in a supercell of 81 atoms of the bulk crystal, at the slab's calculated lattice. The scales' crystals have lattices of their own, so even a pure metal's line can differ a little from the one that sets its scale.", "binding_energy_eV": {"Co 2p3/2": {"r²SCAN": 778.54, "RPBE": 778.61, "PBEsol": 778.59}, "Si 2p3/2": {"r²SCAN": 99.39, "RPBE": 99.5, "PBEsol": 99.58}}, "clean_face's_work_function_eV": {"r²SCAN": 5.29, "RPBE": 5.06, "PBEsol": 5.2}, "work_function_with_the_species_in_r²SCAN_eV": 5.4}, "lines": [{"line": "Mo 3d5/2", "atom": "Mo1", "which_is": "Mo in C5MoO5, bonded to 5 C, and to 2 Si and Co of the surface", "atoms_like_it_with_itself": 1, "bond_lengths_ang": {"C": [1.98, 2.05, 2.05, 2.06, 2.07], "surface Si": [2.94, 2.96], "surface Co": [2.98]}, "height_over_the_clean_face's_outermost_heavy_atom_ang": 2.3, "binding_energy_eV": {"r²SCAN": 228.06, "RPBE": 228.08, "PBEsol": 228.05}, "shifts": [{"from": "free Mo(CO)6's Mo bonded to 6 C", "eV": {"r²SCAN": -1.49, "RPBE": -1.57, "PBEsol": -1.55}, "initial-state_part_in_r²SCAN_eV": 0.75, "final-state_part_in_r²SCAN_eV": -2.24}], "in_r²SCAN": {"bader_charge_without_and_with_the_hole_e": [1.29, 0.97], "species'_gain_of_bader_electrons_with_the_hole": 0.8, "correction_for_the_hole's_images_already_included_eV": -0.03}}, {"line": "C 1s", "atom": "C2", "which_is": "C in CO, bonded to O, and to Co of the surface", "atoms_like_it_with_itself": 1, "bond_lengths_ang": {"O": [1.15], "surface Co": [1.73]}, "height_over_the_clean_face's_outermost_heavy_atom_ang": 1.4, "binding_energy_eV": {"r²SCAN": 285.98, "RPBE": 285.83, "PBEsol": 286.04}, "shifts": [{"from": "free Mo(CO)6's C bonded to O and Mo", "eV": {"r²SCAN": -2.12, "RPBE": -2.17, "PBEsol": -2.16}, "initial-state_part_in_r²SCAN_eV": 0.48, "final-state_part_in_r²SCAN_eV": -2.6}], "in_r²SCAN": {"bader_charge_without_and_with_the_hole_e": [0.84, 0.13], "species'_gain_of_bader_electrons_with_the_hole": 1.1, "correction_for_the_hole's_images_already_included_eV": 0.0}}, {"line": "O 1s", "atom": "O3", "which_is": "O in CO, bonded to C", "atoms_like_it_with_itself": 1, "bond_lengths_ang": {"C": [1.15]}, "height_over_the_clean_face's_outermost_heavy_atom_ang": 2.6, "binding_energy_eV": {"r²SCAN": 531.93, "RPBE": 531.9, "PBEsol": 532.02}, "shifts": [{"from": "free Mo(CO)6's O bonded to C", "eV": {"r²SCAN": -2.56, "RPBE": -2.61, "PBEsol": -2.58}, "initial-state_part_in_r²SCAN_eV": -0.2, "final-state_part_in_r²SCAN_eV": -2.36}], "in_r²SCAN": {"bader_charge_without_and_with_the_hole_e": [-1.14, -0.72], "species'_gain_of_bader_electrons_with_the_hole": 0.98, "correction_for_the_hole's_images_already_included_eV": -0.01}}, {"line": "C 1s", "atom": "C4", "which_is": "C in C5MoO5, bonded to O and Mo", "atoms_like_it_with_itself": 5, "bond_lengths_ang": {"O": [1.15], "Mo": [2.05]}, "height_over_the_clean_face's_outermost_heavy_atom_ang": 2.6, "binding_energy_eV": {"r²SCAN": 286.03, "RPBE": 285.86, "PBEsol": 286.09}, "shifts": [{"from": "free Mo(CO)6's C bonded to O and Mo", "eV": {"r²SCAN": -2.08, "RPBE": -2.14, "PBEsol": -2.11}, "initial-state_part_in_r²SCAN_eV": 0.28, "final-state_part_in_r²SCAN_eV": -2.36}], "in_r²SCAN": {"bader_charge_without_and_with_the_hole_e": [0.83, 0.22], "species'_gain_of_bader_electrons_with_the_hole": 0.84, "range_of_the_like_atoms'_initial-state_shifts_from_this_one_eV": [-0.03, 0.08], "correction_for_the_hole's_images_already_included_eV": -0.01}}, {"line": "O 1s", "atom": "O5", "which_is": "O in C5MoO5, bonded to C", "atoms_like_it_with_itself": 5, "bond_lengths_ang": {"C": [1.14]}, "height_over_the_clean_face's_outermost_heavy_atom_ang": 5.4, "doubt": "The hole draws much of an electron from the slab, although it lies over 4 Å above the surface. That state may be weak in a spectrum, whose main line would then lie higher.", "binding_energy_eV": {"r²SCAN": 532.5, "RPBE": 532.46, "PBEsol": 532.56}, "shifts": [{"from": "free Mo(CO)6's O bonded to C", "eV": {"r²SCAN": -2.0, "RPBE": -2.05, "PBEsol": -2.04}, "initial-state_part_in_r²SCAN_eV": 0.12, "final-state_part_in_r²SCAN_eV": -2.12}], "in_r²SCAN": {"bader_charge_without_and_with_the_hole_e": [-1.12, -0.71], "species'_gain_of_bader_electrons_with_the_hole": 0.75, "range_of_the_like_atoms'_initial-state_shifts_from_this_one_eV": [-0.17, 0.14], "correction_for_the_hole's_images_already_included_eV": -0.07}}, {"line": "Co 2p3/2", "atom": "Co6", "which_is": "surface Co bonded to 7 Si, and to Mo of the species", "atoms_like_it_with_itself": 1, "bond_lengths_ang": {"Si": "2.21 to 2.33", "species Mo": [2.98]}, "height_over_the_clean_face's_outermost_heavy_atom_ang": -0.6, "binding_energy_eV": {"r²SCAN": 778.36, "RPBE": 778.42, "PBEsol": 778.41}, "shifts": [{"from": "the substrate's own line", "eV": {"r²SCAN": -0.18, "RPBE": -0.19, "PBEsol": -0.19}, "initial-state_part_in_r²SCAN_eV": -0.09, "final-state_part_in_r²SCAN_eV": -0.09}], "in_r²SCAN": {"bader_charge_without_and_with_the_hole_e": [-1.24, -0.91], "correction_for_the_hole's_images_already_included_eV": 0.0}}, {"line": "Si 2p3/2", "atom": "Si7", "which_is": "surface Si bonded to 3 Co and Si, and to Mo of the species", "atoms_like_it_with_itself": 2, "bond_lengths_ang": {"Co": [2.25, 2.28, 2.29], "Si": [2.6], "species Mo": [2.96]}, "height_over_the_clean_face's_outermost_heavy_atom_ang": 0.0, "binding_energy_eV": {"r²SCAN": 98.84, "RPBE": 98.98, "PBEsol": 99.12}, "shifts": [{"from": "the substrate's own line", "eV": {"r²SCAN": -0.55, "RPBE": -0.52, "PBEsol": -0.46}, "initial-state_part_in_r²SCAN_eV": -0.27, "final-state_part_in_r²SCAN_eV": -0.28}], "in_r²SCAN": {"bader_charge_without_and_with_the_hole_e": [0.45, -0.36], "range_of_the_like_atoms'_initial-state_shifts_from_this_one_eV": [0.0, 0.2], "correction_for_the_hole's_images_already_included_eV": 0.0}}, {"line": "Co 2p3/2", "atom": "Co8", "which_is": "surface Co bonded to 7 Si, and to C of the species", "atoms_like_it_with_itself": 1, "bond_lengths_ang": {"Si": "2.31 to 2.58", "species C": [1.73]}, "height_over_the_clean_face's_outermost_heavy_atom_ang": -0.3, "binding_energy_eV": {"r²SCAN": 779.08, "RPBE": 779.1, "PBEsol": 779.09}, "shifts": [{"from": "the substrate's own line", "eV": {"r²SCAN": 0.54, "RPBE": 0.5, "PBEsol": 0.5}, "initial-state_part_in_r²SCAN_eV": 0.63, "final-state_part_in_r²SCAN_eV": -0.09}], "in_r²SCAN": {"bader_charge_without_and_with_the_hole_e": [-0.63, -0.45], "correction_for_the_hole's_images_already_included_eV": 0.0}}], "agreement_of_the_functionals": {"shifts_whose_sign_they_agree_on": 8, "shifts_whose_sign_they_disagree_on": 0, "their_mean_span": "0.05 eV, or 4% of the shifts' mean size"}, "clean_face's_top_atoms'_binding_energies_in_r²SCAN_eV": ["Si bonded to 3 Co and 3 Si, 0.0 Å deep: 98.54", "Co bonded to 7 Si, 0.7 Å deep: 778.24", "Si bonded to 4 Co and 3 Si, 1.4 Å deep: 99.23", "Si bonded to 4 Co, 2.9 Å deep: 99.33"], "structure": {"about": "In Å, with z along the outward normal. The atoms with lines are numbered, and the rest of the species and the slab's nearest atoms follow.", "cell_ang": [[11.259, 0.0, 0.0], [-5.629, 9.75, 0.0], [0.0, 0.0, 24.0]], "atoms": ["Mo1 0.00 0.00 0.00", "C2 1.64 -3.65 -0.87", "O3 1.71 -3.75 0.28", "C4 1.93 -0.62 0.32", "O5 -0.01 0.01 3.13", "Co6 -0.39 -0.28 -2.94", "Si7 -0.35 1.87 -2.27", "Co8 1.53 -3.50 -2.59", "C -0.01 0.01 1.98", "C -0.74 -1.90 0.32", "O -1.16 -2.89 0.71", "O 2.96 -0.90 0.73", "C -1.90 0.74 0.28", "O -2.91 1.15 0.64", "C 0.72 1.90 0.27", "O 1.10 2.90 0.67", "Si 1.48 -1.22 -2.23", "Si -2.28 -1.35 -2.34", "Co -2.22 2.98 -2.95", "Co 1.51 2.98 -3.02", "Si -0.37 -0.28 -5.24", "Si -2.24 0.82 -3.77", "Si -0.33 -2.45 -3.71", "Si 3.50 -4.67 -2.29", "Si -0.45 -4.65 -2.30", "Si 1.50 0.82 -3.77", "Si 3.38 -2.46 -3.72", "Si 1.53 -5.66 -3.71", "Si 1.51 -3.52 -5.17", "Si -0.34 4.06 -3.78", "Si -4.11 1.89 -2.33"]}, "run_times": ["the ground state of a slab in VASP, in PBEsol and then RPBE and then r²SCAN (94 atoms): 2,070 s on 16 vCPUs (AMD EPYC).", "a core hole of a slab in VASP, in PBEsol and then RPBE and then r²SCAN, 8 runs (94 atoms): 1,433 to 2,496 s each on 16 vCPUs (AMD EPYC, Intel Xeon)."]}